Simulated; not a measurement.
{"formula": "AlCrS3", "space_group": "Cmc2_1", "property": "electric field gradients and quadrupole couplings", "method": {"name": "r²SCAN+rVV10", "program": "dft", "known_error": "In our tests on 74 crystals, none a known magnet or with a U, 83 quadrupole couplings lay typically 10% from the measured ones, but small ones can be far off, and in four salts with nearly degenerate d orbitals Fe's Mössbauer splittings were mostly 1.6 to 3 times too large."}, "notes": ["The gradients are for atoms at rest. Vzz is the tensor's principal value of largest size. A coupling is the size of eQVzz/h, for the isotope's tabulated quadrupole moment Q (Stone, IAEA, INDC(NDS)-0833, 2021). A site's number counts its element's sites in the structure's order.", "The gradients are those of the magnetic state, whose order, uneven filling of the orbitals or slight distortion can give a site a gradient or an asymmetry that the structure's symmetry forbids. Where it makes a site's atoms differ, the largest is given. An NQR line leaves out the hyperfine field of that order, which would split it.", "The remaining notes are on the crystal's structure and ground state.", "Without a U, the gap in r²SCAN+rVV10 of a compound with moments on an open d shell can be several times too narrow.", "r²SCAN+rVV10 can choose the wrong magnetic order, or give one to a crystal that really has none."], "caution": "The crystal's structure or ground state is in some doubt; see the notes after the results.", "structure": {"cell": {"a": 3.596, "b": 18.402, "c": 5.832}, "sites": [["Al", "4a", 0, 0.1182, 0], ["Cr", "4a", 0, 0.3282, 0.0683], ["S", "4a", 0, 0.1111, 0.3778], ["S", "4a", 0, 0.2253, 0.8021], ["S", "4a", 0, 0.4324, 0.3334]], "relaxed_in": "r²SCAN+rVV10", "starting_structure": "a calculated one from the Alexandria database"}, "values": {"sites": {"Al": {"Vzz_1e21_V_per_m2": 1.57, "asymmetry": 0.74, "Vzz_axis": "along b", "isotope": "27Al", "quadrupole_coupling_size_MHz": 5.58, "highest_NQR_line_MHz": 1.54}, "Cr": {"Vzz_1e21_V_per_m2": -0.77, "asymmetry": 0.47, "isotope": "53Cr", "quadrupole_coupling_size_MHz": 2.8, "highest_NQR_line_MHz": 1.45}, "S1": {"Vzz_1e21_V_per_m2": -6.88, "asymmetry": 0.26, "isotope": "33S", "quadrupole_coupling_size_MHz": 11.6, "highest_NQR_line_MHz": 5.84}, "S2": {"Vzz_1e21_V_per_m2": 2.49, "asymmetry": 0.18, "isotope": "33S", "quadrupole_coupling_size_MHz": 4.18, "highest_NQR_line_MHz": 2.1}, "S3": {"Vzz_1e21_V_per_m2": -3.5, "asymmetry": 0.05, "isotope": "33S", "quadrupole_coupling_size_MHz": 5.87, "highest_NQR_line_MHz": 2.94}}}, "ground_state": {"method": "r²SCAN+rVV10", "program": "dft", "energy_above_hull_meV_per_atom": 13, "magnetic_order": "ferromagnetic"}, "notes_on_the_results": {"notes": ["By Löwdin's projections, Al's p orbital along the axis of Vzz holds 0.51 electrons, and the two across it 0.56 each on average. These counts move charge from anions to cations, so they compare only between sites with like neighbours, and to about 0.03 electron. In our tests an imbalance of under 0.2 electron followed the gradient poorly.", "The remaining notes are on the crystal's structure and ground state.", "The crystal lies 13 meV per atom above another structure of this formula, one built by analogy with a form of GaCrSe₃, in space group Pnma."]}, "run_times": {"this_property": ["r²SCAN+rVV10 single point with electric field gradients (10 atoms, 288 k-points, spin-polarised): 18 s on 16 vCPUs (AMD EPYC).", "r²SCAN+rVV10 single point (10 atoms, 288 k-points, spin-polarised): 31 s on 16 vCPUs (Intel Xeon).", "Together these used 13 vCPU-minutes."]}}